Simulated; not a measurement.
{"formula": "KSb5S8", "space_group": "Pc", "property": "the band gap in LAK, TASK, mTASK or HLE17, semilocal stand-ins for a hybrid", "method": {"name": "a meta-GGA made for gaps, starting from the crystal as relaxed in r²SCAN+rVV10", "program": "VASP 6.6.1", "settings": {"functional": "LAK"}, "run_in": "LAK", "in_general": "Each meta-GGA is self-consistent on the ground state's structure and magnetic order, without spin–orbit coupling. Against measured gaps, our mean signed errors for s–p semiconductors and for insulators over 4.5 eV were: TASK +0.1 and −0.5 eV, mTASK +0.4 and +0.5, LAK −0.2 and −2.4, HLE17 −0.3 and −1.7, and r²SCAN −0.6 and −2.5. All were low for oxides with empty d shells, and TASK averaged −0.7 in oxides and fluorides. VASP gives the levels, and our own scripts find the band edges. Any check in GPAW calls Libxc through a wrapper of our own for LAK and HLE17, and makes some of its PAW files afresh."}, "values": {"band_gap_in_LAK_in_eV": 1.99, "excess_of_the_least_direct_gap_over_the_band_gap_in_LAK_in_eV": 0.02}, "structure": {"cell": {"a": 8.183, "b": 19.437, "c": 12.074, "beta": 131.16}, "sites": [["K", "2a", 0, 0.0507, 0], ["K", "2a", 0.0763, 0.441, 0.2703], ["Sb", "2a", 0.0549, 0.1294, 0.734], ["Sb", "2a", 0.2591, 0.2606, 0.2551], ["Sb", "2a", 0.2812, 0.2274, 0.5612], ["Sb", "2a", 0.4449, 0.3709, 0.0579], ["Sb", "2a", 0.4847, 0.0457, 0.4684], ["Sb", "2a", 0.5005, 0.4574, 0.7193], ["Sb", "2a", 0.6723, 0.1505, 0.2956], ["Sb", "2a", 0.68, 0.214, 0.0029], ["Sb", "2a", 0.8725, 0.2888, 0.8129], ["Sb", "2a", 0.9149, 0.3519, 0.5328], ["S", "2a", 0.0357, 0.1587, 0.2137], ["S", "2a", 0.0596, 0.4011, 0.8543], ["S", "2a", 0.077, 0.1105, 0.5429], ["S", "2a", 0.0961, 0.4606, 0.5517], ["S", "2a", 0.2483, 0.2781, 0.7317], ["S", "2a", 0.2973, 0.2243, 0.0818], ["S", "2a", 0.413, 0.0817, 0.9563], ["S", "2a", 0.4718, 0.4033, 0.2644], ["S", "2a", 0.513, 0.3423, 0.6034], ["S", "2a", 0.5118, 0.0355, 0.2797], ["S", "2a", 0.5509, 0.4927, 0.0547], ["S", "2a", 0.6286, 0.1972, 0.4648], ["S", "2a", 0.6517, 0.1661, 0.8058], ["S", "2a", 0.8562, 0.323, 0.0057], ["S", "2a", 0.8681, 0.0172, 0.6853], ["S", "2a", 0.914, 0.2936, 0.3518]], "relaxed_in": "r²SCAN+rVV10", "starting_structure": "a calculated one from the Materials Project"}, "notes_on_the_results": {"notes": ["Band gap in LAK, by VASP, on the structure that r²SCAN+rVV10 gave: 1.99 eV, indirect, from a point near k = (0.26, 0, 0.16) to a point near k = (0.18, 0.01, 0.15). At their nearest, the two edges' k-points lie 0.09 Å⁻¹ apart. The least direct gap is 2.01 eV, at a point near k = (0.24, 0.07, 0.13). Here k is in the reciprocal axes of the conventional cell.", "Band gap in r²SCAN+rVV10 itself, by our DFT code in the ground state: 1.77 eV, indirect, from a point near k = (0.26, 0, 0.16) to a point near k = (0.17, 0.03, 0.15)."]}, "run_times": {"this_calculation": ["VASP, LAK ground state and band-edge search (56 atoms, 8 k-points): 3.2 h on 16 vCPUs (AMD EPYC)."]}}